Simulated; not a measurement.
{"formula": "YCrFe11", "space_group": "Imm2", "property": "relaxed structure and formation energy", "method": {"name": "r²SCAN", "program": "dft", "known_error": "On magnetic metals in our tests, it missed measured formation enthalpies by 0.08 eV per atom and volumes by 2% on average. Its competing phases and elements may have used any of our builds. Put on one zero, their energies agreed within 0.13 meV per atom in nine of ten, but about one magnetic run in fifty ended in another state."}, "notes": ["A learned potential took the relaxation's first steps, and DFT finished it. No distortion of lower symmetry was looked for, except any that an order of spins or orbitals brings, so the crystal may be unstable against one.", "The hull is built from a list of measured and predicted phases of these elements, in the same method. Most of those were relaxed by a learned potential and then loosely by DFT, which in a few left the potential's cell as it was.", "In our tests the cohesive energies of 22 transition metals missed by 0.4 eV per atom on average, and a compound carries its elements' errors in proportion.", "The states at the Fermi level are averaged over about 0.1 eV.", "A label such as Fe1 counts that element's sites, in the structure's order.", "Our list of phases has no other structure of this formula, so none was compared.", "The relaxed crystal is itself among the listed phases, one from the Materials Project.", "r²SCAN puts the magnetic metals Cr, Fe and Co too low in energy beside many of their compounds, so one that has been made can seem unstable, most of all where that element is among its competing phases. In our tests, the formation energies of CoSb, Co₂P, Zr₂Co, HfCo₂, FeGe, FeSi and Cr₃Si lay about 0.1 to 0.2 eV per atom above measured ones, but those of Pt's alloys with Cr or Fe (CrPt₃, FePt, FePt₃ and Fe₃Pt) lay about as far below.", "r²SCAN can give a metal moments that are too large, or that the real one lacks, and can choose the wrong order."], "structure": {"cell": {"a": 4.812, "b": 8.414, "c": 8.562}, "sites": [["Y", "2a", 0, 0, 0], ["Cr", "2a", 0, 0, 0.3697], ["Fe", "2a", 0, 0, 0.6454], ["Fe", "2b", 0, 0.5, 0.2766], ["Fe", "2b", 0, 0.5, 0.7355], ["Fe", "4d", 0, 0.29, 0.5101], ["Fe", "4d", 0, 0.3573, 0.01], ["Fe", "8e", 0.2519, 0.2513, 0.2566]], "relaxed_in": "r²SCAN", "before_relaxation": {"source": "a calculated one from the Materials Project", "space_group": "Imm2", "cell": {"a": 4.667, "b": 8.4, "c": 8.513}, "sites": [["Y", "2a", 0, 0, 0], ["Cr", "2a", 0, 0, 0.3723], ["Fe", "2a", 0, 0, 0.64], ["Fe", "2b", 0, 0.5, 0.2771], ["Fe", "2b", 0, 0.5, 0.7365], ["Fe", "4d", 0, 0.2755, 0.5067], ["Fe", "4d", 0, 0.3588, 0.0081], ["Fe", "8e", 0.2497, 0.2484, 0.2557]]}}, "values": {"formation_energy_eV_per_atom": 0.019, "energy_above_hull_meV_per_atom": 26, "cohesive_energy_eV_per_atom": 4.51, "band_gap_eV": 0.0, "states_at_fermi_level_per_eV_per_atom": 0.45, "unenhanced_sommerfeld_coefficient_mJ_per_K2_per_mol_of_atoms": 1.05, "density_g_per_cm3": 7.23, "volume_Å3_per_atom": 13.33, "magnetic_order": "ferrimagnetic", "kind_of_order_is_decided_in_this_method": true, "net_moment_μB_per_formula_unit": 24.5, "dimensions_of_bonding": 3, "is_polar": true, "nearest_neighbours_Å": {"Cr–Fe": 2.36, "Fe–Fe": 2.39, "Y–Fe": 2.99}, "neighbours": {"Y": "19 Fe at 2.99 to 3.28 Å and 1 Cr at 3.17 Å", "Cr": "13 Fe at 2.36 to 2.95 Å and 1 Y at 3.17 Å", "Fe1": "1 Cr at 2.36 Å, 12 Fe at 2.59 to 2.93 Å and 1 Y at 3.04 Å", "Fe2": "10 Fe at 2.42 to 2.67 Å and 2 Y at 3.07 Å [distorted icosahedron]", "Fe3": "8 Fe (4 at 2.44, 2 at 2.62 and 2 at 2.64 Å), 2 Cr at 2.67 Å and 2 Y at 3.14 Å [distorted icosahedron]", "Fe4": "9 Fe at 2.45 to 2.71 Å, 1 Cr at 2.72 Å and 2 Y at 2.99 Å [distorted icosahedron]", "Fe5": "11 Fe at 2.40 to 2.93 Å, 2 Cr at 2.95 Å and 1 Y at 3.01 Å", "Fe6": "9 Fe at 2.39 to 2.64 Å, 1 Cr at 2.62 Å and 2 Y at 3.19 and 3.28 Å [icosahedron]"}, "lowest_mixture_of_other_formulas": [{"formula": "Fe", "share_of_atoms": 0.551}, {"formula": "Y6Fe23", "space_group": "Fm-3m", "share_of_atoms": 0.372, "formation_energy_eV_per_atom": -0.017, "structure_is_from": "the Materials Project"}, {"formula": "Cr", "share_of_atoms": 0.077}], "energy_above_that_mixture_meV_per_atom": 26}, "notes_on_the_results": {"notes": ["The formation energy is relative to hcp Y (ferromagnetic in r²SCAN, unlike the real metal; the moments lower that metal by about 40 meV per Y atom), antiferromagnetic bcc Cr and ferromagnetic bcc Fe."]}, "run_times": {"relaxation_and_ground_state": ["r²SCAN single point (13 atoms, 75 k-points, spin-polarised): 7.7 min on 4 vCPUs (AMD EPYC).", "r²SCAN relaxation, 2 runs (13 atoms, 256 k-points, spin-polarised): 37 s (7 steps) and 4.2 min (15 steps) on 16 vCPUs (AMD EPYC).", "r²SCAN single point, 20 runs (13 atoms, 180 k-points, light settings): from 25 s to 2.1 min (spin-polarised) on 4 vCPUs (AMD EPYC), summing to 18 min.", "r²SCAN single point, 42 runs (spin-polarised): from 12 s (13 atoms, 180 k-points, light settings) to 2.2 min (26 atoms, 90 k-points, light settings) on 16 vCPUs (AMD EPYC), summing to 21 min.", "r²SCAN single point with band energies (13 atoms, 500 k-points, bands at 228 k-points, spin-polarised): 67 s on 16 vCPUs (AMD EPYC).", "Together these used 9.0 vCPU-hours."]}}